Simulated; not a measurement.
{"formula": "Cs2SO4", "space_group": "Pnma", "property": "point defect", "of": {"defect": "Cl on O's site", "site": ["O", "4c", 0.4376, 0.25, 0.5881]}, "method": {"name": "HSE06 supercell at one k-point, with the atoms held where r²SCAN left them after a search in PBEsol, and corrected for its size", "program": "VASP 6.6.1, with our DFT code for the band gap and the permittivities, and pydefect 0.10.1 for the correction"}, "notes": ["Only the nearest neighbours are listed, so longer bonds may be left out.", "The remaining notes are on the crystal's structure and ground state.", "The gap in r²SCAN is typically 20 to 30% too narrow, by our tests."], "caution": "Some of these results are doubtful; see the notes after them.", "structure": {"cell": {"a": 8.279, "b": 6.259, "c": 10.962}, "sites": [["Cs", "4c", 0.0121, 0.25, 0.1982], ["Cs", "4c", 0.3264, 0.25, 0.9086], ["S", "4c", 0.2587, 0.25, 0.5828], ["O", "4c", 0.2026, 0.25, 0.4536], ["O", "4c", 0.4376, 0.25, 0.5881], ["O", "8d", 0.1949, 0.056, 0.6448]], "relaxed_in": "r²SCAN", "starting_structure": "a measured one from the Crystallography Open Database"}, "values": {"host_band_gap_eV": 7.02, "stable_charges": [1, 0, -1], "transition_levels": [{"charges": "+1/0", "above_valence_band_eV": 3.25, "below_conduction_band_eV": 3.77}, {"charges": "0/-1", "above_valence_band_eV": 3.55, "below_conduction_band_eV": 3.47}]}, "ground_state": {"method": "r²SCAN", "program": "our DFT code", "energy_above_hull_meV_per_atom": 0, "magnetic_order": "none"}, "notes_on_the_results": {"notes": ["Charges from +1 to −1 were calculated, in a supercell of 56 atoms whose images lie 10.4 Å apart. There, at one mean-value k-point, away from Γ, VASP relaxed 13 defect structures with PBEsol, and then, with r²SCAN, the best at each charge that the defect held. A relaxation stops, often at its first step in the second functional, once it is predicted to gain under 4 meV more in the first or 8 meV in the second, and that gain is counted. One that runs out of steps may have up to 50 meV left. The size correction (after Kumagai and Oba) uses a static permittivity of 6.4 to 7.0 by axis. Of three sites it is on the one that is lowest at a charge of +1, by 0.16 and 0.20 eV in PBEsol. Its other charges were started only there, and on another site its levels may differ.", "VASP then ran HSE06 on three of the defect's structures and on the perfect cell, with the atoms held. Those are the states that were stable in r²SCAN or might become so, and the hybrid hasn't tested any other charge. The valence-band top is the perfect cell's highest level, moved by r²SCAN's step from its k-point to the true top, and the gap of 7.0 eV is HSE06's by our DFT code.", "As the Fermi level rises through the gap, the defect's charge goes from +1 to 0, then −1. (+1/0) lies 3.25 eV above the valence-band top and 3.77 eV below the conduction-band bottom. (0/−1) lies 3.55 eV above the valence-band top and 3.47 eV below the conduction-band bottom.", "Counting from the valence-band top, the study from r²SCAN's energies, in the same gap, has (+1/0) at 3.09 eV; (0/−1) at 3.61 eV.", "At a charge of +1, it has 1 S at 2.10 Å, where O had 1 S at 1.48 Å, and lies 0.4 Å off the site. At a charge of 0, with one unpaired electron and 72% of the atoms' spin on one S, one Cl and one O, it has 1 S at 2.63 Å and 5 Cs at 3.06 to 3.54 Å, where O had 1 S at 1.48 Å and 5 Cs at 3.20 to 3.63 Å, and lies 0.7 Å off the site. At a charge of −1, it has 1 S at 2.94 Å, 5 Cs at 3.00 to 3.60 Å and 4 O at 3.15 to 3.43 Å, where O had 1 S at 1.48 Å, 2 O at 2.43 Å and 3 Cs at 3.20 to 3.38 Å, and lies 1.1 Å off the site, and one O atom has moved 0.8 Å away from the defect's site.", "HSE06 often makes so wide a gap too narrow, by a few tenths of an eV or, in the widest, by over 2 eV, so levels may lie further from one edge or both than is given, and one just inside the true gap may be missed.", "The remaining notes are on the crystal's structure and ground state.", "Learned potentials relaxed some other structures of this formula and put them higher, and DFT didn't calculate them, so one may still be lower."], "on_the_method": {"known_error": "Twenty donors' levels were 0.13 eV from measured ones on average, but the eight deeper than 0.1 eV were 0.3 off and the worst 1.2."}}, "run_times": {"this_property": ["Our DFT code, r²SCAN single point (28 atoms, 24 k-points): 21 s on 4 vCPUs (Intel Xeon).", "Our DFT code, HSE06 single point with band energies (28 atoms, 12 k-points, bands at 1 k-point): 99 s on 16 vCPUs (Intel Xeon).", "Our DFT code, r²SCAN single point with band energies (28 atoms, 54 k-points, bands at 4 k-points): 9 s on 16 vCPUs (AMD EPYC).", "Our DFT code, r²SCAN DFPT Γ-point phonons, permittivity and Born charges with their ground state (28 atoms, 24 k-points, further k-points of its own for the field's response): 76 s on 16 vCPUs (AMD EPYC).", "pydefect, finite-size charge corrections, 14 runs: 2 to 4 s each on 4 vCPUs, summing to 40 s.", "Its runs, timed or not, include those on the perfect crystal, and the semilocal search for the defect's structures."]}}